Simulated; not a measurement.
{"formula": "Sr2InSbO6", "space_group": "Fm-3m", "property": "relaxed structure and formation energy", "method": {"name": "r²SCAN", "program": "dft", "known_error": "On oxides and halides in our tests, it missed measured formation enthalpies by 0.07 eV per atom and volumes by 1% on average. Its competing phases and elements may have used any of our builds. Put on one zero, their energies agreed within 0.13 meV per atom in nine of ten, but about one magnetic run in fifty ended in another state."}, "notes": ["A learned potential took the relaxation's first steps, and DFT finished it. No distortion of lower symmetry was looked for, except any that an order of spins or orbitals brings, so the crystal may be unstable against one.", "The values with spin–orbit coupling rest on a further run, with no atom moved. All the others leave it out.", "The hull is built from a list of measured and predicted phases of these elements, in the same method. Most of those were relaxed by a learned potential and then loosely by DFT, which in a few left the potential's cell as it was.", "The relaxed crystal is itself among the listed phases, one from the Materials Project.", "The gap of an oxide of Zn, Cd, In or tetravalent Sn in r²SCAN is often half the real one."], "values": {"formation_energy_eV_per_atom": -2.383, "energy_above_hull_meV_per_atom": 40, "cohesive_energy_eV_per_atom": 4.94, "band_gap_eV": 2.24, "gap_is_direct": true, "least_direct_gap_eV": 2.24, "density_g_per_cm3": 6.24, "volume_Å3_per_atom": 13.51, "magnetic_order": "none", "formation_energy_with_spin_orbit_eV_per_atom": -2.378, "band_gap_with_spin_orbit_eV": 2.24, "least_direct_gap_with_spin_orbit_eV": 2.24, "dimensions_of_bonding": 3, "is_polar": false, "nearest_neighbours_Å": {"Sb–O": 1.96, "In–O": 2.11, "Sr–O": 2.88}, "neighbours": {"Sr": "12 O at 2.88 Å [SrO₁₂ cuboctahedron]", "In": "6 O at 2.11 Å [InO₆ octahedron]", "Sb": "6 O at 1.96 Å [SbO₆ octahedron]", "O": "1 Sb at 1.96 Å, 1 In at 2.11 Å (Sb–O–In 180°) and 4 Sr at 2.88 Å"}, "shortest_distances_of_other_pairs_Å": {"Sr–In": 3.53, "Sr–Sb": 3.53}, "lowest_mixture_of_other_formulas": [{"formula": "Sr2Sb2O7", "space_group": "Imma", "share_of_atoms": 0.412, "formation_energy_eV_per_atom": -2.335, "structure_is_from": "the Materials Project"}, {"formula": "SrIn2O4", "space_group": "Pnma", "share_of_atoms": 0.35, "formation_energy_eV_per_atom": -2.242, "structure_is_from": "the Materials Project"}, {"formula": "Sr6Sb2O11", "space_group": "P1", "share_of_atoms": 0.237, "formation_energy_eV_per_atom": -2.655, "structure_is_by_analogy": true}], "energy_above_that_mixture_meV_per_atom": -5}, "measured": ["Measured on Sr2InSbO6 (P21/c): band gap 4.2 eV (powder, diffuse reflectance).", "Measured: density 6.34 g/cm³ (cubic).", "Measured on InO6SbSr2 (P21/c): optical gap 4.0 eV (roughly, leaving aside a weak absorption at lower energies, at room temperature, by diffuse reflectance, on a powder)."], "structure": {"cell": {"a": 8.146}, "sites": [["Sr", "8c", 0.25, 0.25, 0.25], ["In", "4a", 0, 0, 0], ["Sb", "4b", 0.5, 0.5, 0.5], ["O", "24e", 0.259, 0, 0]], "relaxed_in": "r²SCAN", "before_relaxation": {"source": "a calculated one from the Materials Project", "space_group": "Fm-3m", "cell": {"a": 8.239}, "sites": [["Sr", "8c", 0.25, 0.25, 0.25], ["In", "4a", 0, 0, 0], ["Sb", "4b", 0.5, 0.5, 0.5], ["O", "24e", 0.2584, 0, 0]]}}, "notes_on_the_results": {"notes": ["Through its 12 O, Sr shares faces with 6 Sr, 4 In and 4 Sb, and corners with 12 Sr. Through its 6 O, In shares faces with 8 Sr, and corners with 6 Sb. Through its 6 O, Sb shares faces with 8 Sr, and corners with 6 In.", "The formation energy is relative to fcc Sr (ferromagnetic in r²SCAN, unlike the real metal; the moments lower that metal by about 8 meV per Sr atom), tetragonal In, rhombohedral Sb and O₂ molecules.", "The crystal lies 40 meV per atom above another structure of this formula, one from the Materials Project in space group P2_1/c. That structure has a formation energy of −2.423 eV per atom and 13.4 Å³ per atom, and is listed with 20 atoms in its primitive cell. On its own mesh of k-points, that structure's gap is 2.7 eV in r²SCAN. The Materials Project or the COD lists a sample in that space group.", "No moments survive from a start with parallel spins.", "The band gap is direct, at Γ."]}, "run_times": {"relaxation_and_ground_state": ["The learned potential PET-MAD, first guess at the structure, which DFT may not use (10 atoms): 10 s on 4 vCPUs (AMD EPYC).", "r²SCAN single point, 3 runs (10 atoms): from 3 s (4×4×4 k-mesh) to 7 s (7×7×7 k-mesh) on 4 vCPUs (Intel Xeon), summing to 16 s.", "r²SCAN relaxation (10 atoms, 4×4×4 k-mesh, 5 steps): 8 s on 4 vCPUs (Intel Xeon).", "r²SCAN single point with band energies, 2 runs (10 atoms, 4×4×4 k-mesh): 5 s (bands at 2 k-points) and 7 s (bands at 32 k-points) on 4 vCPUs (Intel Xeon).", "r²SCAN+SOC single point with band energies (10 atoms, 4×4×4 k-mesh, bands at 6 k-points): 7 s on 4 vCPUs (Intel Xeon).", "Together these used 3.5 vCPU-minutes."]}}